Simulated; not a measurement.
{"formula": "Sc2Mo3Ge4", "space_group": "Pnma", "property": "orbital make-up of the electronic states", "method": {"name": "r²SCAN, with Löwdin's projections of the states", "program": "our DFT code", "known_error": "In our tests on 61 crystals, our DFT code and VASP agreed within 0.05 eV on a centre and 1 point on a share nine times in ten, but another choice of orbitals often changes a share by 10 to 60% of itself, and typically moves a centre by 0.1 eV, or by 0.3 for an early metal's d and 0.7 for a metal's p."}, "notes": ["Our DFT code projects the states on free atoms' orbitals, made orthogonal by Löwdin's method, and our own script averages over energy, so counts and shares are approximate.", "A shell's centre is the mean energy of the middle 80% of its filled states, over all its element's atoms, and its marks are the means around their 10% and 90% points. Its count includes its share of the bonds, so a formally empty shell has one too.", "Energies are from the Fermi level, and states are counted down to −17 eV. A shell may have gaps between its marks, so its centre is a mean and needn't be a level. Weight in a distant band can pull a mark far out, and the centre too.", "Densities of states are of both spins, and are converged to about 5%, except beside narrow peaks and in dips. Those at the Fermi level are averaged over about 0.1 eV, so beside a steep edge they take in its tail.", "The rest of the states lies in shells that aren't named, such as most elements' outer s, or in no orbital, as between the atoms. Most metals' empty p shells aren't projected on, so their neighbours' counts and shares take in part of that weight.", "The d shell of Sc is wide enough to take in part of the neighbours' states, so its weight in the filled states and at the Fermi level can be too high."], "structure": {"cell": {"a": 6.688, "b": 12.852, "c": 6.897}, "sites": [["Sc", "8d", 0.0105, 0.0905, 0.1734], ["Mo", "4c", 0.1634, 0.25, 0.5029], ["Mo", "8d", 0.1702, 0.6256, 0.343], ["Ge", "4c", 0.0292, 0.25, 0.8779], ["Ge", "4c", 0.3072, 0.25, 0.1524], ["Ge", "8d", 0.1757, 0.0456, 0.5418]], "relaxed_in": "r²SCAN", "starting_structure": "a calculated one from the Materials Project"}, "values": {"filled_shells": {"Sc 3d": {"electrons_per_atom": 1.9, "centre_eV": -2.48, "lower_mark_eV": -6.8, "upper_mark_eV": -0.7}, "Mo 4d": {"electrons_per_atom": 5.5, "centre_eV": -2.67, "lower_mark_eV": -6.1, "upper_mark_eV": -0.7}, "Ge 4s": {"electrons_per_atom": 1.3, "centre_eV": -9.68, "lower_mark_eV": -11.2, "upper_mark_eV": -6.5}, "Ge 4p": {"electrons_per_atom": 2.9, "centre_eV": -3.77, "lower_mark_eV": -6.5, "upper_mark_eV": -1.8}}, "states_at_the_fermi_level_per_eV_per_atom": 0.34, "mean_states_per_eV_per_atom_in_ranges_from_the_fermi_level": {"−1.5 to 0 eV": 0.45, "−0.3 to 0 eV": 0.39, "0 to 0.3 eV": 0.37, "0 to 1.5 eV": 0.72}, "shares_at_the_fermi_level_percent": {"Mo 4d": 60, "Sc 3d": 24, "Ge 4p": 10, "Ge 4s": 1, "the rest": 4}, "states_at_the_fermi_level_per_eV_per_atom_of_its_element": {"Sc 3d": 0.37, "Mo 4d": 0.6, "Ge 4s": 0.006, "Ge 4p": 0.079}}, "ground_state": {"method": "r²SCAN", "program": "our DFT code", "energy_above_hull_meV_per_atom": 0, "magnetic_order": "none"}, "notes_on_the_results": {"notes": ["Within 1.5 eV of the Fermi level the density of states, per eV and atom and averaged over about 0.1 eV, is highest (1.14) at +1.35 eV. Within 1.5 eV of the Fermi level it is lowest (0.24) at −0.55 eV."]}, "run_times": {"this_property": ["Our DFT code, r²SCAN single point with density of states (36 atoms, 90 k-points, 500-point k-mesh for the density of states): 3.1 min on 16 vCPUs (AMD EPYC)."]}}